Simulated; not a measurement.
{"formula": "HfP2S6", "space_group": "Fdd2", "property": "refractive index and optical absorption", "method": {"name": "r²SCAN+rVV10 by independent particles, moved to HSE06's gap, without excitons, local fields, phonons or spin–orbit coupling", "program": "dft", "known_error": "In our tests on 54 crystals with direct gaps over 1.2 eV, it missed the refractive index measured below the gap by 3% on average, while Abbe numbers were about a quarter too high, and absorption near the edge was often only half the measured."}, "notes": ["The onsets share the error of HSE06's gap. In our tests on 150 semiconductors to which it gave 1 to 4 eV, HSE06 missed the measured gap by 0.3 eV on average, and was up to about 1 eV too narrow in ionic ones.", "Coordinates of k are in the reciprocal axes of the conventional cell.", "The remaining notes are on the crystal's structure and ground state.", "The gap in r²SCAN+rVV10 is typically 20 to 30% too narrow, by our tests."], "structure": {"cell": {"a": 7.681, "b": 11.346, "c": 21.566}, "sites": [["Hf", "8a", 0, 0, 0], ["P", "16b", 0.1122, 0.0615, 0.1615], ["S", "16b", 0.0136, 0.2228, 0.9858], ["S", "16b", 0.0092, 0.2255, 0.1694], ["S", "16b", 0.0121, 0.2725, 0.3311]], "relaxed_in": "r²SCAN+rVV10", "starting_structure": "a calculated one from the Materials Project"}, "values": {"refractive_index_at_long_wavelengths": 2.3, "electronic_permittivity": 5.27, "refractive_index_at_589_nm": 2.43, "refractive_index_at_589_nm_by_polarisation": {"along a": 2.31, "along b": 2.41, "along c": 2.56}, "birefringence_at_long_wavelengths": 0.199, "birefringence_at_589_nm": 0.248, "abbe_number": 12, "onset_of_direct_absorption_at_1_per_μm_eV": 3.36, "onset_above_band_gap_eV": 0.12, "onset_of_direct_absorption_at_10_per_μm_eV": 3.4, "direct_absorption_at_589_nm_per_μm": 0, "efficiency_of_an_ideal_solar_cell_0.5_μm_thick_by_direct_absorption_percent": 1.8}, "ground_state": {"method": "r²SCAN+rVV10", "program": "dft", "energy_above_hull_meV_per_atom": 0, "magnetic_order": "none"}, "notes_on_the_results": {"notes": ["Every transition is moved up by 0.67 eV, which makes the least direct gap 3.36 eV, as in HSE06. The band gap in HSE06 is 3.24 eV, and without phonons nothing is absorbed between the two.", "The transition across r²SCAN+rVV10's least direct gap, at a point near k = (0.52, 0, 0), is weak: its Kane energy 2|p|²/m is 0.81 eV, as a mean over polarisations (0.34 along a, 0.00 along b and 2.1 along c). The first transition at that point whose mean Kane energy is 1 eV or more lies 0.64 eV higher. But absorption is strong just above that gap, so the transition across the least direct gap doesn't describe the edge.", "Up to 10 eV, the mean ε₂, smoothed, has peaks of 5.9 at 4.2 eV, 5.5 at 5.7 eV, 7.2 at 7.9 eV and 6.6 at 9.3 eV."]}, "run_times": {"this_property": ["HSE06 single point with band energies (18 atoms, 24 k-points, bands at 4 k-points): 1.9 min on 16 vCPUs (AMD EPYC).", "r²SCAN+rVV10 single point with independent-particle optics, 2 runs (18 atoms, 48 k-points): 39 s (1 k-point for the optics, 47 empty bands) and 9.2 min (95 empty bands) on 4 vCPUs (AMD EPYC).", "Together these used 69 vCPU-minutes."]}}